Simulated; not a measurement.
{"formula": "Mn5Co", "space_group": "P4/mmm", "property": "electric field gradients and quadrupole couplings", "method": {"name": "r²SCAN", "program": "dft", "known_error": "In our tests on 74 crystals, none a known magnet or with a U, 83 quadrupole couplings lay typically 10% from the measured ones, but small ones can be far off, and in four salts with nearly degenerate d orbitals Fe's Mössbauer splittings were mostly 1.6 to 3 times too large."}, "notes": ["The gradients are for atoms at rest. Vzz is the tensor's principal value of largest size. A coupling is the size of eQVzz/h, for the isotope's tabulated quadrupole moment Q (Stone, IAEA, INDC(NDS)-0833, 2021). A site's number counts its element's sites in the structure's order.", "The gradients are those of the magnetic state, whose order, uneven filling of the orbitals or slight distortion can give a site a gradient or an asymmetry that the structure's symmetry forbids. Where it makes a site's atoms differ, the largest is given. An NQR line leaves out the hyperfine field of that order, which would split it.", "The remaining notes are on the crystal's structure and ground state.", "r²SCAN puts the magnetic metals Cr, Fe and Co too low in energy beside many of their compounds, so one that has been made can seem unstable, most of all where that element is among its competing phases.", "r²SCAN can give a metal moments that are too large, or that the real one lacks, and can choose the wrong order.", "r²SCAN's large moments on Mn made several metals' volumes over 5% too large in our tests."], "caution": "Some of these results are doubtful; see the notes after them.", "values": {"sites": {"Mn1": {"Vzz_1e21_V_per_m2": -1.51, "asymmetry": 0.0, "isotope": "55Mn", "quadrupole_coupling_size_MHz": 12.0, "highest_NQR_line_MHz": 3.61}, "Mn2": {"Vzz_1e21_V_per_m2": 0.44, "asymmetry": 0.0, "isotope": "55Mn", "quadrupole_coupling_size_MHz": 3.49, "highest_NQR_line_MHz": 1.05}, "Mn3": {"Vzz_1e21_V_per_m2": -1.66, "asymmetry": 0.0, "isotope": "55Mn", "quadrupole_coupling_size_MHz": 13.3, "highest_NQR_line_MHz": 3.99}, "Co": {"Vzz_1e21_V_per_m2": 1.06, "asymmetry": 0.0, "Vzz_axis": "along c", "isotope": "59Co", "quadrupole_coupling_size_MHz": 10.7, "highest_NQR_line_MHz": 2.3}}}, "structure": {"cell": {"a": 2.948, "c": 9.433}, "sites": [["Mn", "1a", 0, 0, 0], ["Mn", "2g", 0, 0, 0.353], ["Mn", "2h", 0.5, 0.5, 0.1869], ["Co", "1d", 0.5, 0.5, 0.5]], "relaxed_in": "r²SCAN", "starting_structure": "a calculated one from the Alexandria database"}, "ground_state": {"method": "r²SCAN", "program": "dft", "energy_above_hull_meV_per_atom": 12, "magnetic_order": "ferrimagnetic"}, "notes_on_the_results": {"notes": ["By Löwdin's projections, Co's d orbitals hold 7.87 electrons, and dxy + dx²−y² − (dxz + dyz)/2 − dz² is −0.02, with z along the axis of Vzz. These counts move charge from anions to cations, so they compare only between sites with like neighbours, and to about 0.03 electron. A positive imbalance makes Vzz more positive, but uneven p orbitals, which aren't counted, often outweigh it.", "At Mn1, Mn2 and Mn3, a coarser mesh of k-points may change the gradient by up to a quarter, or by 0.04 × 10²¹ V/m² where it is small.", "The remaining notes are on the crystal's structure and ground state.", "The crystal's relaxation moved far from the starting structure."]}, "run_times": {"this_property": ["r²SCAN single point with electric field gradients, 2 runs (6 atoms, spin-polarised): 35 s (2,250 k-points) and 39 s (4,704 k-points) on 16 vCPUs.", "r²SCAN single point (6 atoms, 1,152 k-points, spin-polarised): 76 s on 4 vCPUs (Intel Xeon).", "Together these used 25 vCPU-minutes."]}}